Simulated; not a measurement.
{"formula": "Ca2AsI", "space_group": "R-3m", "property": "Bader charges", "method": {"name": "r²SCAN+rVV10, with Bader's analysis of the density", "program": "our DFT code", "known_error": "In our tests on over 100 crystals, our DFT code's and VASP's mean charges of an element differed by 0.01 e in the median, and by about 0.3 e at most, in perchlorates, where our DFT code's match a calculation with all the electrons."}, "notes": ["A Bader charge is not an oxidation state: in a salt it's usually smaller, and in an alloy it also counts how the atoms share the space.", "Our own script averages the atoms' charges, and gives any maximum of the density on a bond between two like atoms of a non-metal or metalloid to those atoms.", "The values leave out spin–orbit coupling.", "The remaining notes are on the crystal's structure and ground state.", "The gap in r²SCAN+rVV10 is typically 20 to 30% too narrow, by our tests."], "structure": {"cell": {"a": 4.361, "c": 22.166}, "sites": [["Ca", "6c", 0, 0, 0.2683], ["As", "3a", 0, 0, 0], ["I", "3b", 0, 0, 0.5]], "relaxed_in": "r²SCAN+rVV10", "starting_structure": "a measured one from the Crystallography Open Database"}, "values": {"mean_charges_e": {"Ca": 1.45, "As": -2.03, "I": -0.86}, "mean_basin_volumes_Å3": {"Ca": 14.9, "As": 42.9, "I": 48.9}}, "ground_state": {"method": "r²SCAN+rVV10", "program": "our DFT code", "energy_above_hull_meV_per_atom": 0, "magnetic_order": "none"}, "run_times": {"this_property": ["Our DFT code, r²SCAN+rVV10 single point with Bader charges (4 atoms, 392 k-points): 7 s on 4 vCPUs (AMD EPYC)."]}}